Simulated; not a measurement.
{"series": "Responses to fields and strains: Fluorite oxides with 6 Fe on cation sites and 3 anion vacancies, in a cell of 32 formula units, stress-free", "what_changes": "the host", "about": "These values are gathered from the members' own records, and the series may have further members that aren't given here. A pair of members is compared in the methods that have both. The methods disagree on it if two put it in opposite orders, each by more than any stated margin, and it's otherwise too close to tell if one is within that margin. Signs are counted likewise. A percentage is null where the mean size is within the margin. Agreement between methods doesn't show that they're right.", "quantities": [{"quantity": "the polar phase's mean static permittivity", "methods_and_checks": ["DFT, for one domain at 0 K, from structures that the learned potential PET-MAD proposed. Each functional has its own relaxations. Against measurements, the static permittivity of stress-free cells in r²SCAN+rVV10 had errors of −31 to +145% (8 values) in HfO2 and its alloys and −11 to +27% (6 values) in ZrO2 and its alloys."], "members": [{"member": "Hf0.5Zr0.5O2", "note": "Its own record lists a doubt. In PBEsol the polar phase's gap is under 0.6 eV, where a functional's error in the gap can weigh heavily on the responses. In the polar phase the DFT code warned of lower_energy_magnetic_state.", "r²SCAN+rVV10": 24.3, "r²SCAN": 25.1, "PBEsol": 27.0, "HSE06": 24.1}, {"member": "HfO2", "note": "Its own record lists a doubt. In PBEsol the polar phase's gap is under 0.6 eV, where a functional's error in the gap can weigh heavily on the responses.", "r²SCAN+rVV10": 23.9, "r²SCAN": 24.1, "PBEsol": 25.8, "HSE06": 23.0}, {"member": "ZrO2", "note": "Its own record lists a doubt. In PBEsol the polar phase's gap is under 0.6 eV, where a functional's error in the gap can weigh heavily on the responses.", "r²SCAN+rVV10": 31.8, "r²SCAN": 29.5, "PBEsol": 29.9, "HSE06": 27.5}], "agreement": {"margin": 0.3, "all methods": {"on_each_member's_sign": {"agree": 3, "disagree": 0}, "on_each_pair's_order": {"agree": 3, "disagree": 0}}, "r²SCAN against r²SCAN+rVV10": {"on_each_member's_sign": {"agree": 3, "disagree": 0}, "on_each_pair's_order": {"agree": 3, "disagree": 0}, "mean_difference": -0.433, "mean_absolute_difference_as_percent_of_the_mean_size": 4.1, "mean_absolute_difference_in_changes_between_members_as_percent_of_their_mean_size": 39.2}, "PBEsol against r²SCAN+rVV10": {"on_each_member's_sign": {"agree": 3, "disagree": 0}, "on_each_pair's_order": {"agree": 3, "disagree": 0}, "mean_difference": 0.9, "mean_absolute_difference_as_percent_of_the_mean_size": 8.1, "mean_absolute_difference_in_changes_between_members_as_percent_of_their_mean_size": 58.2}, "HSE06 against r²SCAN+rVV10": {"on_each_member's_sign": {"agree": 3, "disagree": 0}, "on_each_pair's_order": {"agree": 3, "disagree": 0}, "mean_difference": -1.8, "mean_absolute_difference_as_percent_of_the_mean_size": 6.7, "mean_absolute_difference_in_changes_between_members_as_percent_of_their_mean_size": 51.9}}}, {"quantity": "the polar phase's e33, in C/m²", "methods_and_checks": ["DFT, for one domain at 0 K, from structures that the learned potential PET-MAD proposed. Each functional has its own relaxations. Signs are for an axis along the polarisation, as counted from the fluorite structure. This quantity wasn't checked against measurements in HfO2 or ZrO2."], "members": [{"member": "Hf0.5Zr0.5O2", "note": "Its own record lists a doubt. In PBEsol the polar phase's gap is under 0.6 eV, where a functional's error in the gap can weigh heavily on the responses. In the polar phase the DFT code warned of lower_energy_magnetic_state.", "r²SCAN": -1.37, "PBEsol": -1.55, "HSE06": -1.27}, {"member": "HfO2", "note": "Its own record lists a doubt. In PBEsol the polar phase's gap is under 0.6 eV, where a functional's error in the gap can weigh heavily on the responses.", "r²SCAN": -1.38, "PBEsol": -1.38, "HSE06": -1.33}, {"member": "ZrO2", "note": "Its own record lists a doubt. In PBEsol the polar phase's gap is under 0.6 eV, where a functional's error in the gap can weigh heavily on the responses.", "r²SCAN": -2.51, "PBEsol": -2.25, "HSE06": -2.25}]}, {"quantity": "the polar phase's d33 with its plane clamped, in pm/V", "methods_and_checks": ["DFT, for one domain at 0 K, from structures that the learned potential PET-MAD proposed. Each functional has its own relaxations. Signs are for an axis along the polarisation, as counted from the fluorite structure. This quantity wasn't checked against measurements in HfO2 or ZrO2."], "members": [{"member": "Hf0.5Zr0.5O2", "note": "Its own record lists a doubt. In PBEsol the polar phase's gap is under 0.6 eV, where a functional's error in the gap can weigh heavily on the responses. In the polar phase the DFT code warned of lower_energy_magnetic_state.", "r²SCAN": -3.88, "PBEsol": -4.7, "HSE06": -3.45}, {"member": "HfO2", "note": "Its own record lists a doubt. In PBEsol the polar phase's gap is under 0.6 eV, where a functional's error in the gap can weigh heavily on the responses.", "r²SCAN": -4.19, "PBEsol": -4.49, "HSE06": -3.99}, {"member": "ZrO2", "note": "Its own record lists a doubt. In PBEsol the polar phase's gap is under 0.6 eV, where a functional's error in the gap can weigh heavily on the responses.", "r²SCAN": -7.78, "PBEsol": -7.36, "HSE06": -6.67}]}, {"quantity": "the tetragonal phase's mean static permittivity", "methods_and_checks": ["DFT, for one domain at 0 K, from structures that the learned potential PET-MAD proposed. Each functional has its own relaxations. Against measurements, the static permittivity of stress-free cells in r²SCAN+rVV10 had errors of −31 to +145% (8 values) in HfO2 and its alloys and −11 to +27% (6 values) in ZrO2 and its alloys."], "members": [{"member": "Hf0.5Zr0.5O2", "note": "In r²SCAN+rVV10, r²SCAN, PBEsol and HSE06 the tetragonal cell has distorted with the cell's own period, and only 55 to 74% of the Hf and Zr that could have eight bonds keep them. That can halve its permittivity. In PBEsol the tetragonal phase's gap is under 0.6 eV, where a functional's error in the gap can weigh heavily on the responses.", "r²SCAN+rVV10": 28.7, "r²SCAN": 29.6, "PBEsol": 33.8, "HSE06": 28.2}, {"member": "HfO2", "note": "In every method the tetragonal cell has distorted with the cell's own period, and only 37 to 43% of the Hf and Zr that could have eight bonds keep them. That can halve its permittivity. In PBEsol the tetragonal phase's gap is under 0.6 eV, where a functional's error in the gap can weigh heavily on the responses.", "r²SCAN+rVV10": 29.0, "r²SCAN": 39.9, "PBEsol": 34.8, "HSE06": 27.8}, {"member": "ZrO2", "note": "In r²SCAN+rVV10, r²SCAN, PBEsol and HSE06 the tetragonal cell has distorted with the cell's own period, and only 49 to 62% of the Hf and Zr that could have eight bonds keep them. That can halve its permittivity. The other methods are in a less distorted form. In LDA the tetragonal phase's gap is under 0.6 eV, where a functional's error in the gap can weigh heavily on the responses.", "r²SCAN+rVV10": 35.0, "r²SCAN": 36.6, "PBEsol": 39.8, "LDA": 36.1, "HSE06": 33.9}], "agreement": {"margin": 0.3, "all methods": {"on_each_member's_sign": {"agree": 3, "disagree": 0}, "on_each_pair's_order": {"agree": 1, "disagree": 2}}, "r²SCAN against r²SCAN+rVV10": {"on_each_member's_sign": {"agree": 3, "disagree": 0}, "on_each_pair's_order": {"agree": 1, "disagree": 1, "too_close_to_tell": 1}, "mean_difference": 4.47, "mean_absolute_difference_as_percent_of_the_mean_size": 14.5, "mean_absolute_difference_in_changes_between_members_as_percent_of_their_mean_size": 158.7}, "PBEsol against r²SCAN+rVV10": {"on_each_member's_sign": {"agree": 3, "disagree": 0}, "on_each_pair's_order": {"agree": 2, "disagree": 0, "too_close_to_tell": 1}, "mean_difference": 5.23, "mean_absolute_difference_as_percent_of_the_mean_size": 16.9, "mean_absolute_difference_in_changes_between_members_as_percent_of_their_mean_size": 15.9}, "HSE06 against r²SCAN+rVV10": {"on_each_member's_sign": {"agree": 3, "disagree": 0}, "on_each_pair's_order": {"agree": 2, "disagree": 0, "too_close_to_tell": 1}, "mean_difference": -0.933, "mean_absolute_difference_as_percent_of_the_mean_size": 3.0, "mean_absolute_difference_in_changes_between_members_as_percent_of_their_mean_size": 11.1}}}, {"quantity": "the monoclinic phase's mean static permittivity", "methods_and_checks": ["DFT, for one domain at 0 K, from structures that the learned potential PET-MAD proposed. Each functional has its own relaxations. Against measurements, the static permittivity of stress-free cells in r²SCAN+rVV10 had errors of −31 to +145% (8 values) in HfO2 and its alloys and −11 to +27% (6 values) in ZrO2 and its alloys."], "members": [{"member": "Hf0.5Zr0.5O2", "note": "Its own record lists a doubt. In PBEsol the monoclinic phase's gap is under 0.6 eV, where a functional's error in the gap can weigh heavily on the responses. In the monoclinic phase the DFT code warned of lower_energy_magnetic_state.", "r²SCAN+rVV10": 18.9, "r²SCAN": 19.2, "PBEsol": 20.4, "HSE06": 18.2}, {"member": "HfO2", "note": "Its own record lists a doubt. In PBEsol the monoclinic phase's gap is under 0.6 eV, where a functional's error in the gap can weigh heavily on the responses. In the monoclinic phase the DFT code warned of lower_energy_magnetic_state.", "r²SCAN+rVV10": 18.0, "r²SCAN": 18.2, "PBEsol": 19.4, "HSE06": 17.3}, {"member": "ZrO2", "note": "Its own record lists a doubt. In PBEsol the monoclinic phase's gap is under 0.6 eV, where a functional's error in the gap can weigh heavily on the responses. In the monoclinic phase the DFT code warned of lower_energy_magnetic_state.", "r²SCAN+rVV10": 19.9, "r²SCAN": 20.2, "PBEsol": 21.4, "HSE06": 19.2}], "agreement": {"margin": 0.2, "all methods": {"on_each_member's_sign": {"agree": 3, "disagree": 0}, "on_each_pair's_order": {"agree": 3, "disagree": 0}}, "r²SCAN against r²SCAN+rVV10": {"on_each_member's_sign": {"agree": 3, "disagree": 0}, "on_each_pair's_order": {"agree": 3, "disagree": 0}, "mean_difference": 0.267, "mean_absolute_difference_as_percent_of_the_mean_size": 1.4, "mean_absolute_difference_in_changes_between_members_as_percent_of_their_mean_size": 5.3}, "PBEsol against r²SCAN+rVV10": {"on_each_member's_sign": {"agree": 3, "disagree": 0}, "on_each_pair's_order": {"agree": 3, "disagree": 0}, "mean_difference": 1.47, "mean_absolute_difference_as_percent_of_the_mean_size": 7.7, "mean_absolute_difference_in_changes_between_members_as_percent_of_their_mean_size": 5.3}, "HSE06 against r²SCAN+rVV10": {"on_each_member's_sign": {"agree": 3, "disagree": 0}, "on_each_pair's_order": {"agree": 3, "disagree": 0}, "mean_difference": -0.7, "mean_absolute_difference_as_percent_of_the_mean_size": 3.7, "mean_absolute_difference_in_changes_between_members_as_percent_of_their_mean_size": 0.0}}}]}